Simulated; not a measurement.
{"formula": "Tl2AgPaTe4", "space_group": "P2/m", "property": "effective masses", "method": {"name": "r²SCAN+rVV10 without spin–orbit coupling or phonons, as the bare bands' conductivity masses, averaged over each edge's carriers at 300 K", "program": "The DFT code and BoltzTraP2 26.3.1"}, "notes": ["A carrier's mass is the harmonic mean over directions.", "The distance to the next band is the least at one k-point, among the states within 0.1 eV of the edge.", "In reality an actinide's 5f bands are much changed by spin–orbit coupling and by correlation, which are left out, so the figures for any edge that is made of them are only a rough guide.", "Coordinates of k are in the reciprocal axes of the conventional cell.", "The remaining notes are on the crystal's structure and ground state.", "Few compounds of Pa have been made, so a missing competing phase is likelier than usual.", "The ground state's two gaps alone don't show whether spin–orbit coupling has inverted the bands.", "r²SCAN+rVV10 puts Cu's and Ag's filled d levels too high, so such a compound's gap is typically 0.6 to 1.1 eV too narrow, and can close.", "With spin–orbit coupling a gap in r²SCAN+rVV10 is usually too narrow, unless the bands are inverted, so it needn't be nearer the real one than the gap without."], "caution": "Some of these results are doubtful; see the notes after them.", "values": {"electron_mass_mₑ": 5.3, "electron_masses_by_direction_mₑ": {"at 2° from [101]": 3.4, "along b": 5.2, "at 11° from [10−1]": 13}, "electron_density_of_states_mass_mₑ": 6.2, "effective_density_of_conduction_states_at_300_K_per_cm3": 3.9e+20, "conduction_bottom_at": "near k = (0.5, 0.38, −0.5)", "distance_to_the_next_conduction_band_eV": 0.08, "hole_mass_mₑ": 0.52, "hole_masses_by_direction_mₑ": {"along b": 0.38, "along [101]": 0.47, "at 9° from [10−1]": 0.95}, "hole_density_of_states_mass_mₑ": 2.0, "effective_density_of_valence_states_at_300_K_per_cm3": 6.9e+19, "valence_top_at": "near k = (0.25, 0.15, 0.21)", "distance_to_the_next_valence_band_eV": 0.27}, "structure": {"cell": {"a": 7.221, "b": 4.437, "c": 8.52, "beta": 107.69}, "sites": [["Tl", "1a", 0, 0, 0], ["Tl", "1e", 0.5, 0.5, 0], ["Ag", "1f", 0, 0.5, 0.5], ["Pa", "1g", 0.5, 0, 0.5], ["Te", "2m", 0.2442, 0, 0.7109], ["Te", "2n", 0.2642, 0.5, 0.2844]], "relaxed_in": "r²SCAN+rVV10", "starting_structure": "a calculated one from the Alexandria database"}, "ground_state": {"method": "r²SCAN+rVV10", "program": "dft", "energy_above_hull_meV_per_atom": 54, "magnetic_order": "none"}, "notes_on_the_results": {"notes": ["Spin–orbit coupling may invert these bands, which would make these masses false.", "With spin–orbit coupling the valence top is at Γ, so the holes' masses may differ from these.", "The gap of these bands, 0.29 eV, is well under HSE06's with spin–orbit coupling, 0.69, so their edges may be other states than the real ones, or have other shapes."], "on_the_method": {"known_error": "We have no test on bands as narrow as its electrons', whose masses depend strongly on the functional, and whose real carriers often hop as small polarons."}}, "run_times": {"this_property": ["r²SCAN+rVV10 single point with band energies, 6 runs (8 atoms, 96 k-points): from 10 s (bands at 132 k-points) to 30 s (bands at 320 k-points) on 16 vCPUs (Intel Xeon), summing to 1.9 min.", "r²SCAN+rVV10 single point with band energies (8 atoms, 96 k-points, bands at 1 k-point): 14 s on 4 vCPUs (Intel Xeon).", "BoltzTraP2, band interpolation and Boltzmann transport (8 atoms, 6 bands, 701 irreducible k-points): 43 s on 4 vCPUs (AMD EPYC).", "Together these used 34 vCPU-minutes."]}}